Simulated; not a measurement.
{"formula": "Li4V5O10", "space_group": "P1", "property": "effective masses", "method": {"name": "r²SCAN+U without spin–orbit coupling or phonons, as the bare bands' conductivity masses, averaged over each edge's carriers at 300 K", "program": "The DFT code and BoltzTraP2 26.3.1"}, "notes": ["A carrier's mass is the harmonic mean over directions.", "The distance to the next band is the least at one k-point, among the states within 0.1 eV of the edge.", "The moments are held in their order, which a real crystal may have lost at 300 K. Another order, even of nearly the same energy, can halve or double a heavy mass.", "Values are capped at 50 mₑ. A heavier mass is only rough, and the interpolation's noise can make it far too light.", "These masses can depend strongly on the U, and with the same U two codes differed by a quarter in one of our tests. Real carriers in such a crystal may hop as small polarons, which are left out.", "The remaining notes are on the crystal's structure and ground state.", "In our tests on oxides, the gap in r²SCAN with a U missed measured ones by 0.5 eV on average, and was about as often too wide as too narrow.", "r²SCAN+U can choose the wrong magnetic order, or give one to a crystal that really has none."], "caution": "Some of these results are doubtful; see the notes after them.", "values": {"electron_mass_mₑ": 13, "electron_masses_by_direction_mₑ": {"along [101]": 5.0, "at 24° from [10−1]": 39, "normal to the ac plane": "over 50"}, "electron_density_of_states_mass_mₑ": 12, "effective_density_of_conduction_states_at_300_K_per_cm3": 1.1e+21, "distance_to_the_next_conduction_band_of_its_spin_eV": 0.09, "hole_mass_mₑ": "over 50", "hole_masses_by_direction_mₑ": {"at 22° from [1−1−1]": 40, "at 24° from [01−1]": "over 50", "at 18° from [111]": "over 50"}, "hole_density_of_states_mass_mₑ": 22, "effective_density_of_valence_states_at_300_K_per_cm3": 2.7e+21, "distance_to_the_next_valence_band_of_its_spin_eV": 0.01}, "structure": {"cell": {"a": 5.048, "b": 5.13, "c": 7.659, "alpha": 71.52, "beta": 72.23, "gamma": 80.99}, "sites": [["Li", "1a", 0, 0, 0], ["Li", "1a", 0.0053, 0.8392, 0.3788], ["Li", "1a", 0.004, 0.3774, 0.2066], ["Li", "1a", 0.4873, 0.1007, 0.2969], ["V", "1a", 0.0141, 0.6133, 0.778], ["V", "1a", 0.4982, 0.7006, 0.1024], ["V", "1a", 0.5157, 0.93, 0.6728], ["V", "1a", 0.5106, 0.3003, 0.8929], ["V", "1a", 0.5313, 0.5101, 0.4718], ["O", "1a", 0.2726, 0.8227, 0.5453], ["O", "1a", 0.2721, 0.6655, 0.9225], ["O", "1a", 0.2854, 0.4843, 0.3057], ["O", "1a", 0.2881, 0.0534, 0.1213], ["O", "1a", 0.2911, 0.2832, 0.7269], ["O", "1a", 0.7243, 0.1615, 0.4412], ["O", "1a", 0.73, 0.9336, 0.8546], ["O", "1a", 0.7464, 0.5717, 0.6473], ["O", "1a", 0.7449, 0.7457, 0.2405], ["O", "1a", 0.7637, 0.3881, 0.0189]], "relaxed_in": "r²SCAN+U (U = 1 eV on V)", "starting_structure": "a calculated one from the Materials Project"}, "ground_state": {"method": "r²SCAN+U", "program": "dft", "energy_above_hull_meV_per_atom": 42, "magnetic_order": "antiferromagnetic"}, "notes_on_the_results": {"notes": ["Electrons: 5.01 mₑ along [101], 39.1 at 24° from [10−1] and 4600 normal to the ac plane, with a harmonic mean of 13.3. Their density-of-states mass, with all bands and valleys, is 12.4 mₑ. At the edge's own wavevector, the next band of its spin lies 0.22 eV higher. Among the states within 0.1 eV of the edge, that vertical distance falls to about 0.09 eV.", "Holes: 39.5 mₑ at 22° from [1−1−1], 57 at 24° from [01−1] and 130 at 18° from [111], with a harmonic mean of 59. Their density-of-states mass, with all bands and valleys, is 22.5 mₑ. At the edge's own wavevector, the next band of its spin lies 0.06 eV lower. Among the states within 0.1 eV of the edge, that vertical distance falls to about 0.01 eV.", "The gap of these bands, 0.92 eV, is well under HSE06's, 2.18, but HSE06 can overstate the gaps of such compounds, so either may be the nearer.", "The magnetic cell is twice as large as the crystal's primitive cell. That folds the bands, so the next band can be the same one, brought from another wavevector."], "on_the_method": {"known_error": "We have no test on magnets or on bands as narrow as its electrons' and holes', whose masses depend strongly on the functional and the U, and whose real carriers often hop as small polarons."}}, "run_times": {"this_property": ["r²SCAN+U single point with band energies, 5 runs (38 atoms, 192 k-points, spin-polarised): from 90 s (bands at 1 k-point) to 5.8 min (bands at 320 k-points) on 16 vCPUs (Intel Xeon), summing to 21 min.", "BoltzTraP2, band interpolation and Boltzmann transport (38 atoms, 22 bands, 335 irreducible k-points): 8 s on 4 vCPUs (AMD EPYC).", "Together these used 5.5 vCPU-hours."]}}